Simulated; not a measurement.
{"step": "AlH(N(CH3)3)* → AlH* + N(CH3)3*", "face": "W(110)", "about": "Part of a network of reactions for the thermal atomic layer deposition of W on itself. The slab was cut from the crystal at rev-vdW-DF2's lattice (a = 3.172 Å), and is 6.7 Å thick, with its lowest 50% of atoms held. In rev-vdW-DF2's tests of this slab with Cl, CO and an adatom, a finer k-mesh than the energies' moved an energy of adsorption by up to 0.04 eV (2.1%), a wider cell (where the site was the same) by 0.010 eV (0.5%), and more held layers by 0.02 eV (0.8%), where the percentages are of those energies' mean size.", "method": "Plane-wave PAW DFT in our DFT code. rev-vdW-DF2 made the structures and vibrations, from starts that learned potentials proposed, and r²SCAN+rVV10, optB88-vdW and RPBE are single points on those structures. optB88-vdW is close kin to rev-vdW-DF2, so their agreement shows little, and RPBE has no dispersion, so it binds large fragments too weakly. A star marks what is adsorbed. Each fragment is alone in its cell on a clean face, where a film that grows is crowded and rough. Energies are electronic, with no zero-point energy unless they say so. The slab is W64, with its lowest 32 atoms held, in a cell of 1.14 nm² by 30 Å, with a dipole correction. Its k-mesh is 3×3 for structures and 3×3 for energies, which are extrapolated from a Gaussian smearing of 0.2 eV. Each energy had a search for lower electronic states. rev-vdW-DF2's also tested for a magnet, and the other methods have spin only where it found one. Wavenumbers are with the slab held still, so by the reduced mass the stretch of a bond to one of its atoms is too low, by up to about half where that atom is much the lighter. Reactants and products are each at their lowest found, and apart, from runs that aren't among those timed here. Atoms count as bonded within 1.22 times the sum of their covalent radii plus 0.1 Å, and hollows of different stacking aren't told apart.", "search": "The learned potential PET-MAD began 18 scans and 40 guesses with the bonds half made, and refined the lowest, which it also tried at 24 other places. Another learned potential climbed from 32 copies of the lowest tops. DFT tried 2 of the lowest paths, and a lower one may exist. Moves between sites and conformers are taken to be faster than the step. One calculator jumped between all these structures, which is the likely cause of any warning on its trajectory's energy.", "known_errors": ["Against 15 barriers of small molecules on Ru, Rh, Ir and NiAl, derived from measurements (three are those of functionals that match molecular beams, one of them RPBE), the mean absolute error was 0.41 eV (46% of the mean size) in rev-vdW-DF2, 0.50 (55%) in r²SCAN+rVV10, 0.35 (39%) in optB88-vdW and 0.16 (18%) in RPBE. On average rev-vdW-DF2 put the 7 from the gas 0.56 eV (77%) too low, the 5 splittings on the surface 0.29 eV (31%) too low and the 3 recombinations 0.28 eV (22%) too high. In rev-vdW-DF2, 29 differences between them of over 0.2 eV (0.87 on average) were 58% off, and 86% had the right sign. So rev-vdW-DF2 missed our pass mark (0.2 eV and 25%, with differences under 50% off and 85% right in sign). RPBE met it. Trends between faces are barely tested. No measured case had a halogen, a precursor or a large ligand, or was on Mo or a silicide.", "In all 26 whole reactions that were checked against tabulated enthalpies (of metal halides, carbonyls and RuO₄), all four methods put the way from the gaseous precursor to the film too far uphill, by a mean 1.6 to 1.9 eV a molecule (47% to 57% of the mean size). Their spread doesn't show this error, and how it's shared among the steps is unknown.", "A random 162 steps were searched again on PET-MAD alone, about three times as hard and from another seed. In rev-vdW-DF2 its top was over 0.1 eV lower (about 14% of a typical barrier) in 24, and that much higher in 11. Only 10 of the lower ones were converged saddles that lead to the products, and those were at most 0.5 eV lower.", "As a test of the program alone, VASP made r²SCAN+rVV10 single points on the same structures for 1099 steps of smaller fragments without spin. Its barriers differed from our DFT code's by a mean 0.004 eV (0.6% of their mean size), and by at most 0.03."], "outcome": "The top is a saddle that was converged on DFT's forces, with a negative curvature along its mode. DFT relaxations from its two sides gave the structures before and after it. Those could stop at 0.05 eV/Å, so either may be a shelf and no true minimum.", "top_above_the_reactants_eV": {"rev-vdW-DF2": 1.13, "r²SCAN+rVV10": 1.3, "optB88-vdW": 1.11, "RPBE": 1.29, "range": "0.19 eV, 16% of their mean size (0.19 eV without RPBE)"}, "reaction_energy_eV": {"rev-vdW-DF2": 0.47, "r²SCAN+rVV10": 0.57, "optB88-vdW": 0.47, "RPBE": 0.94, "range": "0.47 eV, 77% of their mean size (0.10 eV without RPBE)", "signs": "agree"}, "rates": {"about": "By transition-state theory, at kT/h over the highest in free energy of the top and the two sides, with no tunnelling, diffusion or count of equivalent paths. Where two fragments meet, a constant is per site, and is to be multiplied by both coverages. The adsorbate's atoms vibrate harmonically on a rigid slab, with imaginary modes and those under 50 cm⁻¹ raised to that, which understates the entropy of what is loosely bound.", "°C": [200, 300, 400], "forward": {"rev-vdW-DF2_zero_point_change_to_the_top_eV": -0.1, "rev-vdW-DF2_prefactor_over_the_top_at_300_°C_per_s": "9.6e+12", "log10_rate_constant_per_s": {"rev-vdW-DF2": [2.0, 3.9, 5.3], "r²SCAN+rVV10": [0.1, 2.4, 4.0], "optB88-vdW": [2.1, 4.1, 5.4], "RPBE": [0.2, 2.5, 4.1], "range": [2.0, 1.7, 1.4], "range_without_RPBE": [2.0, 1.7, 1.4]}}, "backward": {"rev-vdW-DF2_zero_point_change_to_the_top_eV": -0.04, "rev-vdW-DF2_prefactor_over_the_top_at_300_°C_per_s": "1.3e+13", "log10_rate_constant_per_s": {"rev-vdW-DF2": [6.5, 7.7, 8.5], "r²SCAN+rVV10": [5.8, 7.1, 8.0], "optB88-vdW": [6.7, 7.8, 8.7], "RPBE": [9.8, 10.4, 10.8], "range": [4.0, 3.3, 2.8], "range_without_RPBE": [0.9, 0.7, 0.7]}}}, "in_rev-vdW-DF2": {"apart": {"AlH(N(CH3)3)*": "Al to 4 W; H to 1 W", "AlH*": "Al to 4 W; H to 1 W", "N(CH3)3*": "N to 1 W"}, "along_the_path": {"before": {"eV_against_the_top_on_the_structures_mesh": -1.13, "parting_Al1–N6_Å": 2.01, "bonded": "Al to 4 W; H to 1 W"}, "top": {"eV_against_the_top_on_the_structures_mesh": 0.0, "parting_Al1–N6_Å": 3.18, "bonded": "Al to 4 W; H to 1 W"}, "after": {"eV_against_the_top_on_the_structures_mesh": -0.08, "parting_Al1–N6_Å": 3.6, "bonded": "Al to 4 W; H to 1 W"}}, "at_the_top": {"bonds_to_the_slab_Å": {"Al1–W(s)": [2.55, 2.58, 2.91, 3.03], "H15–W(s)": [1.87]}, "own_bonds_Å": {"C2–N6": 1.46, "N6–C7": 1.46, "N6–C11": 1.46, "Al1–H15": 1.78}, "bader_charge_e": 0.3, "bader_charges_e": {"Al1": 0.94, "C2": 0.3, "N6": -0.97, "C7": 0.32, "C11": 0.32}, "work_function_eV": {"clean": 5.02, "with_it": 4.01}, "d_band_centre_of_the_bonded_atoms_when_clean_eV": 0.0, "largest_move_of_a_slab_atom_Å": 0.08, "wavenumbers_cm-1": "69i 39 55 61 85 120 132 231 270 290 296 303 308 391 411 417 812 1010 1013 1023 1056 1067 1071 1158 1240 1249 1368 1371 1377 1404 1409 1415 1423 1436 1442 1454 2829 2834 2845 2879 2928 2930 2991 2996 3002", "structure_Å": "Al1 0.00 0.00 1.99; C2 1.76 -0.70 4.46; H3 0.69 -0.97 4.47; H4 1.87 0.38 4.29; H5 2.17 -0.94 5.46; N6 2.45 -1.44 3.40; C7 3.87 -1.08 3.39; H8 4.36 -1.31 4.37; H9 3.99 -0.01 3.18; H10 4.40 -1.66 2.62; C11 2.28 -2.88 3.60; H12 1.22 -3.15 3.52; H13 2.83 -3.43 2.82; H14 2.67 -3.21 4.59; H15 1.30 1.22 1.89; W(s) 1.91 -1.32 0.04; W(s) 1.05 1.34 0.05; W(s) -0.85 -1.36 0.01; W(s) -1.74 1.28 0.04"}}, "run_times": ["a search for a fragment's poses with the learned potential PET-MAD (79 atoms): 577 s on 16 vCPUs (AMD EPYC).", "a search for a step's saddles with the learned potential PET-MAD (79 atoms): 1,053 s on 16 vCPUs (AMD EPYC).", "rev-vdW-DF2 search for a saddle and its ends in our DFT code, with the learned potential PET-MAD choosing the steps (79 atoms): 1,651 s on 16 vCPUs (AMD EPYC).", "rev-vdW-DF2 relaxation of a slab in our DFT code (64 atoms): 78 s on 16 vCPUs (Intel Xeon).", "rev-vdW-DF2 single point on a slab in our DFT code, with a search for lower electronic states, 3 runs (64 to 79 atoms): 45 to 1,777 s each on 16 vCPUs (AMD EPYC, Intel Xeon).", "r²SCAN+rVV10 single point on a slab in our DFT code, with a search for lower electronic states, 2 runs (64 to 79 atoms): 306 to 330 s each on 16 vCPUs (Intel Xeon).", "optB88-vdW single point on a slab in our DFT code, with a search for lower electronic states, 2 runs (64 to 79 atoms): 65 to 76 s each on 16 vCPUs (AMD EPYC).", "RPBE single point on a slab in our DFT code, with a search for lower electronic states, 2 runs (64 to 79 atoms): 63 to 104 s each on 16 vCPUs (AMD EPYC, Intel Xeon).", "searches for saddles and their ends with a learned potential, and not DFT (79 atoms): 25 s on one shared H100.", "rev-vdW-DF2 force constants of an adsorbate by finite differences in our DFT code, 3 runs (79 atoms): 1,192 to 1,871 s each on 16 vCPUs (AMD EPYC, Intel Xeon)."]}